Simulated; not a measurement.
{"step": "Ru(Me-amd)2(CO)2* → Ru(Me-amd)(CO)2* + Me-amd*", "covered_by": "Zn*, 25 in the cell, or 15.7 a nm²", "abbreviations": {"Me-amd": "N,N'-dimethylacetamidinate, C4H9N2"}, "face": "Ru(0001)", "about": "Part of a network of reactions for the thermal atomic layer deposition of Ru on itself. The slab was cut from the crystal at rev-vdW-DF2's lattice (a = 2.711, c = 4.276 Å), and is 6.4 Å thick, with its lowest 50% of atoms held. In rev-vdW-DF2's tests of this slab with Cl, CO and an adatom, a finer k-mesh than the energies' moved an energy of adsorption by up to 0.01 eV (0.5%), a wider cell (where the site was the same) by 0.01 eV (0.6%), and more held layers by 0.07 eV (3.3%), where the percentages are of those energies' mean size.", "method": "Plane-wave PAW DFT in our DFT code. rev-vdW-DF2 made the structures and vibrations, from starts that learned potentials proposed, and r²SCAN+rVV10, optB88-vdW and RPBE are single points on those structures. optB88-vdW is close kin to rev-vdW-DF2, so their agreement shows little. RPBE has no dispersion, so it binds large fragments too weakly, to the slab and to each other. A star marks what is adsorbed. Energies are electronic, with no zero-point energy unless they say so. PET-MAD ran with D3 dispersion. The slab is Ru100, with its lowest 50 atoms held, in a cell of 1.59 nm² by 30 Å, with a dipole correction. Its k-mesh is 2×2 shifted for structures and 3×3 shifted for energies, which are extrapolated from a Gaussian smearing of 0.2 eV. Each energy had a search for lower electronic states. rev-vdW-DF2's also tested for a magnet, and the other methods have spin only where it found one. In a bond or a structure the slab's atoms are marked (s) and the layer's (l), and z is from the slab's highest atom under the layer alone. Atoms count as bonded within 1.22 times the sum of their covalent radii plus 0.1 Å, and hollows of different stacking aren't told apart. Wavenumbers are with the slab held still, so by the reduced mass the stretch of a bond to one of its atoms is too low, by up to about half where that atom is much the lighter. The layer is held still too, so the stretch of a heavy atom's bond to one of its light atoms can be several times too low. The layer serves as the surface. Its atoms stay near their places in the lowest arrangement found in which all touch the slab, and none of the slab's moves by over about 1.8 Å. Each energy is taken against that layer alone. Whatever the equation names is added to the whole layer. Whether such a layer would form, or last at a process's temperature, isn't tested here. Each reactant and product is at its lowest found, in a cell of its own with the whole layer. But Ru(Me-amd)2(CO)2* was sought by landing the free molecule, so a lower form may lie behind a barrier. A path may pass through such a form, and the values still count from the given one.", "the_layer_alone_in_rev-vdW-DF2": {"copies_by_their_bonds": {"Zn to 3 Ru": 25}, "contacts_of_bonding_length_between_copies": {"Zn–Zn": 75}}, "search": "The learned potential PET-MAD began 64 scans, and refined the lowest. DFT tried 1 of its lowest paths, and a lower one may exist. Moves between sites are taken to be faster than the step.", "known_errors": ["Against 15 barriers of small molecules on Ru, Rh, Ir and NiAl, derived from measurements (three are those of functionals that match molecular beams, one of them RPBE), the mean absolute error was 0.41 eV (46% of the mean size) in rev-vdW-DF2, 0.50 (55%) in r²SCAN+rVV10, 0.35 (39%) in optB88-vdW and 0.16 (18%) in RPBE. On average rev-vdW-DF2 put the 7 from the gas 0.56 eV (77%) too low, the 5 splittings on the surface 0.29 eV (31%) too low and the 3 recombinations 0.28 eV (22%) too high. In rev-vdW-DF2, 29 differences between them of over 0.2 eV (0.87 on average) were 58% off, and 86% had the right sign. So rev-vdW-DF2 missed our pass mark (0.2 eV and 25%, with differences under 50% off and 85% right in sign). RPBE met it. Trends between faces are barely tested. No measured case had a halogen, a precursor or a large ligand, or was on Mo or a silicide.", "In all 26 whole reactions that were checked against tabulated enthalpies (of metal halides, carbonyls and RuO₄), all four methods put the way from the gaseous precursor to the film too far uphill, by a mean 1.6 to 1.9 eV a molecule (47% to 57% of the mean size). Their spread doesn't show this error, and how it's shared among the steps is unknown.", "That check is of clean faces. Among spectators only two values were checked, water's binding among O on Ru and CO's barrier to burning among O on Rh (with 0.44 of a layer, against the measured 0.5), and the mean absolute error was 0.18 eV (20% of the mean size) in rev-vdW-DF2, 0.33 (37%) in r²SCAN+rVV10, 0.18 (21%) in optB88-vdW and 0.27 (30%) in RPBE. These are too few for a pass.", "A lower arrangement may exist. A fragment that is no step's reactant has seldom had such a start.", "Of 161 random states and tops on covered faces, a search twice as long from another seed found one lower by over 0.1 eV for 29 (18%), by 1.12 eV at most, and only a higher one for 25. It found one for 1 of the 2 that had none.", "In 14 random cases with no spin in the narrower cells, VASP's r²SCAN+rVV10 gave the saddles' heights over their two ends within 0.008 eV of this program's on average (1.0% of their mean size), and 0.04 eV at worst."], "outcome": "The top is a saddle that was converged on DFT's forces, with a negative curvature along its mode. DFT relaxations from its two sides gave the structures before and after it. Those could stop at 0.05 eV/Å, so either may be a shelf and no true minimum. It's the highest point of a path of several stages, not all of which DFT followed. The reactants are still whole on both sides of this saddle, so it only changes how they're bound. A further search went on from there towards the products, and its top lies 0.93 eV lower in rev-vdW-DF2.", "top_above_the_reactants_eV": {"covered": {"rev-vdW-DF2": 0.55, "r²SCAN+rVV10": 0.33, "optB88-vdW": 0.51, "RPBE": 1.48, "range": "1.15 eV, 160% of their mean size (0.22 eV without RPBE)"}, "clean": {"rev-vdW-DF2": 0.33, "r²SCAN+rVV10": 0.4, "optB88-vdW": 0.22, "RPBE": -0.04}}, "top_above_the_free_molecule_eV": {"covered": {"rev-vdW-DF2": -0.03, "r²SCAN+rVV10": -0.44, "optB88-vdW": -0.28, "RPBE": 1.84, "range": "2.28 eV, 352% of their mean size (0.41 eV without RPBE)", "signs": "differ, but only by RPBE's"}, "clean": {"rev-vdW-DF2": -4.39, "r²SCAN+rVV10": -5.13, "optB88-vdW": -4.39, "RPBE": -0.83}}, "rise_of_the_top_from_the_clean_face_eV": {"rev-vdW-DF2": 4.35, "r²SCAN+rVV10": 4.69, "optB88-vdW": 4.11, "RPBE": 2.66, "range": "2.03 eV, 51% of their mean size (0.58 eV without RPBE)", "signs": "agree"}, "rates": {"about": "By transition-state theory, at kT/h over the highest in free energy of the top and the two sides, with no tunnelling, diffusion or count of equivalent paths. Where two fragments meet, a constant is per site, and is to be multiplied by both coverages. The adsorbate's atoms vibrate harmonically on a rigid slab, with imaginary modes and those under 50 cm⁻¹ raised to that, which understates the entropy of what is loosely bound. They leave out the layer's own vibrations and the entropy of its arrangements. The products apart have no energy here, so no rise to them is counted.", "°C": [200, 300, 400], "forward": {"rev-vdW-DF2_zero_point_change_to_the_top_eV": 0.0, "rev-vdW-DF2_prefactor_over_the_top_at_300_°C_per_s": "2.1e+10", "log10_rate_constant_per_s": {"rev-vdW-DF2": [4.5, 5.5, 6.1], "r²SCAN+rVV10": [6.8, 7.4, 7.8], "optB88-vdW": [4.9, 5.8, 6.5], "RPBE": [-5.4, -2.7, -0.8], "range": [12.2, 10.1, 8.6], "range_without_RPBE": [2.3, 1.9, 1.7]}}, "from_the_gas": {"about": "Of an ideal gas that is trapped at every collision, and then either leaves or takes this step, on 15 sites a nm².", "collisions_per_site_and_s_at_10_Pa": [4500.0, 4100.0, 3700.0], "log10_chance_per_collision": {"rev-vdW-DF2": [-8.7, -8.6, -8.5], "r²SCAN+rVV10": [-4.4, -5.1, -5.5], "optB88-vdW": [-6.0, -6.4, -6.7], "RPBE": [-28.6, -25.0, -22.5], "range": [24.2, 19.9, 17.0], "range_without_RPBE": [4.3, 3.5, 3.0]}}}, "in_rev-vdW-DF2": {"apart": {"Ru(Me-amd)2(CO)2*": "no bond to the slab"}, "along_the_path": {"before": {"eV_against_the_top_on_the_structures_mesh": -0.55, "parting_Ru1–N6_Å": 2.09, "bonded": "no bond to the slab"}, "top": {"eV_against_the_top_on_the_structures_mesh": 0.0, "parting_Ru1–N6_Å": 2.1, "bonded": "N to 1 Zn"}, "after": {"eV_against_the_top_on_the_structures_mesh": -1.29, "parting_Ru1–N6_Å": 2.28, "bonded": "Ru to 2 Zn; N to 1 Zn (×3)"}}, "at_the_top": {"bonds_to_the_slab_Å": {"N12–Zn(l)": [2.2]}, "own_bonds_Å": {"Ru1–N6": 2.1, "C2–N6": 1.45, "N6–C7": 1.31, "C7–C8": 1.5, "C7–N12": 1.36, "N12–C13": 1.46, "Ru1–N21": 2.21, "C17–N21": 1.45, "N21–C22": 1.32, "C22–C23": 1.5, "Ru1–N27": 2.08, "C22–N27": 1.34, "N27–C28": 1.45, "Ru1–C32": 1.86, "C32–O33": 1.17, "Ru1–C34": 1.81, "C34–O35": 1.16}, "bader_charge_e": -0.2, "bader_charges_e": {"Ru1": 1.11, "C2": 0.34, "N6": -1.13, "C7": 1.0, "C8": -0.01, "N12": -1.09, "C13": 0.32, "C17": 0.37, "N21": -1.13, "C22": 1.02, "C23": 0.01, "N27": -1.12, "C28": 0.35, "C32": 0.87, "O33": -1.15, "C34": 0.95, "O35": -1.11}, "work_function_eV": {"the_layer_alone": 4.74, "with_it": 3.82}, "wavenumbers_cm-1": "52i 20 30 33 46 57 66 73 79 84 88 97 98 113 122 125 139 146 169 175 189 206 210 221 248 261 285 290 309 335 347 358 375 434 484 499 511 552 553 556 562 570 585 598 616 791 796 939 953 990 1007 1017 1054 1057 1075 1084 1086 1095 1113 1125 1134 1141 1195 1317 1341 1344 1376 1386 1392 1393 1408 1411 1414 1419 1426 1426 1429 1430 1434 1449 1450 1453 1478 1539 1552 1896 1979 2747 2864 2892 2910 2926 2927 2929 2935 2940 2978 2980 2986 2988 2995 3005 3020 3039 3044", "structure_Å": "Ru1 0.00 0.00 5.69; C2 2.66 -1.66 6.25; H3 3.14 -0.68 6.14; H4 2.60 -1.90 7.32; H5 3.30 -2.41 5.76; N6 1.34 -1.61 5.64; C7 0.70 -2.70 5.26; C8 1.21 -4.07 5.61; H9 0.58 -4.86 5.18; H10 1.25 -4.21 6.71; H11 2.23 -4.21 5.23; N12 -0.46 -2.47 4.57; C13 -1.53 -3.39 4.91; H14 -1.53 -3.68 5.98; H15 -2.50 -2.92 4.69; H16 -1.50 -4.35 4.34; C17 -2.34 -1.74 7.55; H18 -3.18 -2.35 7.18; H19 -2.65 -1.25 8.49; H20 -1.53 -2.43 7.81; N21 -1.86 -0.80 6.57; C22 -2.52 0.31 6.26; C23 -3.93 0.63 6.64; H24 -3.96 1.37 7.45; H25 -4.46 1.06 5.78; H26 -4.47 -0.27 6.97; N27 -1.74 1.14 5.55; C28 -1.98 2.56 5.52; H29 -1.27 3.04 4.84; H30 -2.99 2.80 5.16; H31 -1.85 3.02 6.52; C32 1.30 1.21 5.12; O33 2.10 2.05 5.07; C34 0.42 0.55 7.37; O35 0.70 0.89 8.44; Zn(l) -0.34 -2.20 2.39"}}, "notes": ["Ru(Me-amd)2(CO)2* is bound differently on the clean face (Ru to 2 Ru; N to 1 Ru (×3); H to 1 Ru; N to 2 Ru; C to 1 Ru), so the two faces' values are of unlike states.", "Ru(Me-amd)2(CO)2* is taken as it lands from the gas, with no full bond from its Ru to the slab. A form with one may be much lower, and may be the one in which it lands on another face.", "The two faces' tops are bound in unlike ways, so their difference includes a change of path.", "Where a top lies below the reactants or the products, the barrier is only the rise to the higher of those.", "In RPBE the reactant lies above the free molecule at this structure, so barriers and rates from that state mean little there."], "run_times": ["a search for a fragment's layers with the learned potential PET-MAD (129 atoms): 1,921 s on 16 vCPUs (Intel Xeon).", "anneals by molecular dynamics, and relaxations with a learned potential, and not DFT (125 atoms): 133 s on one shared H100.", "relaxations with a learned potential, and not DFT (125 atoms): 1 s on one shared H100.", "rev-vdW-DF2 relaxation of a slab in our DFT code, 2 runs (125 atoms): 103 to 199 s each on 16 vCPUs (AMD EPYC, Intel Xeon).", "rev-vdW-DF2 single point on a slab in our DFT code, with a search for lower electronic states, 2 runs (125 atoms): 157 to 946 s each on 16 vCPUs (AMD EPYC, Intel Xeon).", "a search for a fragment's poses with the learned potential PET-MAD (160 atoms): 1,438 s on 16 vCPUs (Intel Xeon).", "a search for a step's saddles with the learned potential PET-MAD, 2 runs (160 atoms): 1,153 to 7,649 s each on 16 vCPUs (AMD EPYC, Intel Xeon).", "rev-vdW-DF2 search for a saddle and its ends in our DFT code, with the learned potential PET-MAD choosing the steps, 2 runs (160 atoms): 2,129 to 2,936 s each on 16 vCPUs (AMD EPYC).", "a run of our DFT code that needed more memory, 2 runs (125 to 160 atoms): 251 to 373 s each on 16 vCPUs (AMD EPYC, Intel Xeon).", "rev-vdW-DF2 single point on a slab in our DFT code, with a search for lower electronic states, 2 runs (125 to 160 atoms): 466 to 595 s each on 32 vCPUs (AMD EPYC).", "r²SCAN+rVV10 single point on a slab in our DFT code, with a search for lower electronic states, 2 runs (125 to 160 atoms): 500 to 673 s each on 16 vCPUs (AMD EPYC).", "optB88-vdW single point on a slab in our DFT code, with a search for lower electronic states, 2 runs (125 to 160 atoms): 170 to 271 s each on 16 vCPUs (Intel Xeon).", "RPBE single point on a slab in our DFT code, with a search for lower electronic states, 2 runs (125 to 160 atoms): 166 to 300 s each on 16 vCPUs (Intel Xeon).", "rev-vdW-DF2 force constants of an adsorbate by finite differences in our DFT code, 6 runs (160 atoms): 1,731 to 2,728 s each on 16 vCPUs (AMD EPYC)."]}